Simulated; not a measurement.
{"formula": "Mg3Sb2", "space_group": "Fdd2", "property": "spin–orbit splittings at the band edges", "method": {"name": "r²SCAN with spin–orbit coupling", "program": "dft", "known_error": "In our tests on 11 semiconductors with no atom heavier than tellurium, r²SCAN's split-off energies were typically 5% under the measured ones (in Carrier and Wei, arXiv:cond-mat/0403409), while its gaps are usually too narrow, and its spin splittings have had only one test against measurement (Sakano et al., arXiv:1205.3005)."}, "notes": ["The bands, and so the gap, were made self-consistent with spin–orbit coupling, with no atom moved.", "Coordinates of k are in the reciprocal axes of the conventional cell."], "caution": "Some of these results are doubtful; see the notes after them.", "structure": {"cell": {"a": 14.847, "b": 16.352, "c": 4.704}, "sites": [["Mg", "8a", 0, 0, 0], ["Mg", "16b", 0.0126, 0.1795, 0.4302], ["Sb", "16b", 0.0937, 0.3383, 0.4319]], "relaxed_in": "r²SCAN+rVV10", "starting_structure": "a calculated one from the Alexandria database"}, "values": {"r²SCAN_gap_without_the_coupling_eV": 0.51, "r²SCAN_gap_with_the_coupling_eV": 0.44, "valence_top_at": "near k = (0, 0.08, 0.06)", "conduction_bottom_at": "near k = (0, 0.02, 0.56)", "valence_spin_splitting_meV": 12, "conduction_spin_splitting_meV": 0}, "measured": ["Measured on Mg3Sb2 (hexagonal, P-3m1): band gap 0.82 eV."], "ground_state": {"method": "r²SCAN+rVV10", "program": "dft", "energy_above_hull_meV_per_atom": 106, "magnetic_order": "none"}, "notes_on_the_results": {"notes": ["Without the coupling, the valence edge at Γ has three levels within 431 meV. With it, the second pair of levels there lies 240 meV lower than the first, and the third 515 meV lower. The closest fit to one threefold level has a split-off energy of 235 meV. That doesn't count as a value, since levels so far apart may be unrelated, and fit by chance.", "Without the coupling, the conduction edge isn't a threefold level that lies clear of the other bands, so it gets no split-off energy.", "Spins at the valence edge: the band's two branches lie 12 meV apart. The edge lies 0.081 Å⁻¹ from Γ, where time reversal makes them meet, and 6.5 meV higher than the band there. Near Γ they part by 2αk, with α of 0.22 eV Å along [0 1 0] and next to nothing across it. But the edge lies in a direction in which they part far less, so it has been moved by something else, and no linear coefficient describes it.", "Spins at the conduction edge: the band's two branches lie within 1 meV of each other. The edge is a valley away from the k-points at which time reversal makes them meet, so it has no linear coefficient. Of such points the band comes nearest to the edge at the zone-boundary point k = (0.5, 0.5, 0.5), 346 meV higher, near which its branches part by 2αk, with α of 0.23 eV Å roughly along [2 1 3] and 0.05 across it.", "The remaining notes are on the crystal's structure and ground state.", "The crystal lies 106 meV per atom above another structure of this formula, one from the Materials Project in space group Ia-3.", "Another structure of this formula, a measured one (COD 1539534) in space group P-3m1, lies 99 meV per atom below the crystal.", "In r²SCAN+rVV10, a gap as narrow as this crystal's is often half the real one, or less."]}, "run_times": {"this_property": ["r²SCAN single point, 2 runs (10 atoms): 14 s (45 k-points) and 22 s (160 k-points) on 4 vCPUs (Intel Xeon).", "r²SCAN single point with band energies (10 atoms, 81 k-points, bands at 83 k-points): 18 s on 16 vCPUs (Intel Xeon).", "r²SCAN single point with band energies, 2 runs (10 atoms, 81 k-points): 28 s (bands at 15 k-points) and 36 s (bands at 33 k-points) on 4 vCPUs (Intel Xeon).", "r²SCAN+SOC single point with band energies (10 atoms, 48 k-points, with a search for the band edges over many further k-points): 59 s on 16 vCPUs (Intel Xeon).", "Together these used 27 vCPU-minutes."]}}